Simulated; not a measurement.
{"formula": "PtSeS", "space_group": "P2_1/m", "property": "spin–orbit splittings at the band edges", "method": {"name": "r²SCAN with spin–orbit coupling", "program": "dft", "known_error": "In our tests on 11 semiconductors with no atom heavier than tellurium, r²SCAN's split-off energies were typically 5% under the measured ones (in Carrier and Wei, arXiv:cond-mat/0403409), while its gaps are usually too narrow, and its spin splittings have had only one test against measurement (Sakano et al., arXiv:1205.3005)."}, "notes": ["The bands, and so the gap, were made self-consistent with spin–orbit coupling, with no atom moved.", "The crystal has an inversion, which with time reversal keeps every level twofold, so no band's spins are split.", "Coordinates of k are in the reciprocal axes of the conventional cell."], "caution": "The crystal's structure or ground state is in some doubt; see the notes after the results.", "values": {"r²SCAN_gap_without_the_coupling_eV": 0.37, "r²SCAN_gap_with_the_coupling_eV": 0.41, "valence_top_at": "Γ", "conduction_bottom_at": "near k = (0.3, 0.28, −0.28)", "valence_spin_splitting_meV": 0, "valence_spin_splitting_coefficient_α_eV_Å": 0, "conduction_spin_splitting_meV": 0, "conduction_spin_splitting_coefficient_α_eV_Å": 0}, "structure": {"cell": {"a": 5.269, "b": 3.635, "c": 6.298, "beta": 90.3}, "sites": [["Pt", "2e", 0.0029, 0.25, 0.243], ["Se", "2e", 0.2472, 0.25, 0.5858], ["S", "2e", 0.7664, 0.25, 0.9174]], "relaxed_in": "r²SCAN+rVV10", "starting_structure": "a calculated one from the Alexandria database"}, "ground_state": {"method": "r²SCAN+rVV10", "program": "dft", "energy_above_hull_meV_per_atom": 8, "magnetic_order": "none"}, "notes_on_the_results": {"notes": ["Without the coupling, neither edge is a threefold level that lies clear of the other bands, so no split-off energy is given.", "The remaining notes are on the crystal's structure and ground state.", "In r²SCAN+rVV10, a gap as narrow as this crystal's is often half the real one, or less."]}, "run_times": {"this_property": ["r²SCAN single point, 2 runs (6 atoms): 8 s (80 k-points) and 15 s (300 k-points) on 4 vCPUs (AMD EPYC).", "r²SCAN single point with band energies (6 atoms, 180 k-points, bands at 295 k-points): 8 s on 16 vCPUs (AMD EPYC).", "r²SCAN single point with band energies, 2 runs (6 atoms, 180 k-points): 11 s (bands at 47 k-points) and 14 s (bands at 55 k-points) on 4 vCPUs (AMD EPYC).", "r²SCAN+SOC single point with band energies (6 atoms, 120 k-points, with a search for the band edges over many further k-points): 10 s on 16 vCPUs (AMD EPYC).", "Together these used 8.0 vCPU-minutes."]}}